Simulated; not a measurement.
{"formula": "Ir5Sn7", "space_group": "I4mm", "property": "plasma frequency and Fermi velocity", "method": {"name": "r²SCAN", "program": "The DFT code and BoltzTraP2 26.3.1", "known_error": "In our tests on 28 metals, its plasma frequencies missed the measured ones by 13% in the median and were mostly too high, most of all in the magnets Fe and FeSn, at 1.7 and 2.6 times the measured."}, "notes": ["BoltzTraP2 interpolated the bands from 574 irreducible k-points. The sums over the Fermi surface are at 300 K, without spin–orbit coupling. The plasma frequency is Drude's, unscreened. All electrons are taken to have one mean free path λ, which isn't calculated. Correlations that make electrons heavier are left out."], "values": {"plasma_frequency_eV": 2.68, "rms_fermi_velocity_1e5_m_per_s": 3.94, "resistivity_times_mean_free_path_1e-16_ohm_m2": 29.2, "lowest_plasma_frequency_eV": 2.21, "highest_plasma_frequency_eV": 2.88, "resistivity_times_mean_free_path_along_best_axis_1e-16_ohm_m2": 25.9, "resistivity_times_mean_free_path_along_worst_axis_1e-16_ohm_m2": 39.2}, "structure": {"cell": {"a": 8.577, "c": 6.503}, "sites": [["Ir", "2a", 0, 0, 0], ["Ir", "8d", 0.2448, 0, 0.3243], ["Sn", "2a", 0, 0, 0.5998], ["Sn", "4b", 0, 0.5, 0.085], ["Sn", "8c", 0.2149, 0.2149, 0.9937]], "relaxed_in": "r²SCAN", "starting_structure": "a calculated one from the Materials Project"}, "ground_state": {"method": "r²SCAN", "program": "dft", "energy_above_hull_meV_per_atom": 3, "magnetic_order": "none"}, "notes_on_the_results": {"notes": ["The plasma frequency is 2.88 eV in the ab plane and 2.21 along c, with a root mean square of 2.68.", "The resistivity times λ is 25.9 × 10⁻¹⁶ Ω m² in the ab plane and 39.2 along c, with a harmonic mean of 29.2."]}, "run_times": {"this_property": ["r²SCAN single point with band energies (12 atoms, 192 k-points, bands at 40 k-points): 50 s on 4 vCPUs (Intel Xeon).", "r²SCAN single point with band energies, 6 runs (12 atoms, 192 k-points): from 29 s (bands at 94 k-points) to 88 s (bands at 320 k-points) on 16 vCPUs, summing to 5.8 min.", "BoltzTraP2, band interpolation and Boltzmann transport, 4 runs (12 atoms, 4 bands): from 3 s (40 irreducible k-points) to 5 s (574 irreducible k-points) on 4 vCPUs (Intel Xeon), summing to 15 s.", "Together these used 98 vCPU-minutes."]}}